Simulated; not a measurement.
{"formula": "Cr2NiB2", "space_group": "Immm", "property": "electronic permittivity and Born charges", "method": {"name": "HSE06 perturbation theory, with the ions held, on the structure from r²SCAN, in its magnetic order", "program": "dft", "known_error": "In our tests of HSE06 on 15 magnetic insulators, beside four in which it gave no value or didn't finish, the electronic permittivity was typically 6% from the measured one, and no crystal's mean error was much over 10%, except in two compounds of Eu, whose values were 20 and 51% too high."}, "notes": ["The indices and the reflectance, at normal incidence, hold well below the gap and above the vibrations, and the polarisability is by Clausius and Mossotti's relation. A single permittivity is a mean over directions, and the single index and the reflectance follow from the mean electronic permittivity. The principal indices are listed lowest first, and the birefringence is their spread.", "Tensors have x along a and y in the plane of a and b, and a Born tensor is that of the atom at its site's listed position, with a row for each direction of the field.", "The structure's stability wasn't tested in HSE06.", "The remaining notes are on the crystal's structure and ground state.", "r²SCAN puts the magnetic metals Cr, Fe and Co too low in energy beside many of their compounds, so one that has been made can seem unstable, most of all where that element is among its competing phases.", "r²SCAN can choose the wrong magnetic order, or give one to a crystal that really has none."], "caution": "Some of these results are doubtful; see the notes after them.", "structure": {"cell": {"a": 2.968, "b": 4.452, "c": 6.874}, "sites": [["Cr", "4i", 0, 0, 0.2989], ["Ni", "2b", 0, 0.5, 0.5], ["B", "4g", 0, 0.3065, 0]], "relaxed_in": "r²SCAN", "starting_structure": "a guess, made by putting other elements into another crystal's structure, and relaxing or resizing it with learned potentials"}, "values": {"electronic_permittivity": 29.5, "refractive_index": 5.43, "principal_refractive_indices": [5.009, 5.277, 5.953], "birefringence": 0.944, "reflectance_below_the_gap": 0.475, "electronic_polarisability_Å3_per_formula_unit": 9.81, "electronic_permittivity_tensor": [[35.4, 0, 0], [0, 25.1, 0], [0, 0, 27.9]], "born_charges_e": [{"site": "Cr", "mean": -1.21, "tensor": [[-1.32, 0, 0], [0, -0.61, 0], [0, 0, -1.7]]}, {"site": "Ni", "mean": -2.35, "tensor": [[-2.14, 0, 0], [0, -3.79, 0], [0, 0, -1.13]]}, {"site": "B", "mean": 2.38, "tensor": [[2.38, 0, 0], [0, 2.5, 0], [0, 0, 2.26]]}]}, "ground_state": {"method": "r²SCAN", "program": "dft", "energy_above_hull_meV_per_atom": 7, "magnetic_order": "antiferromagnetic"}, "notes_on_the_results": {"notes": ["Those differ slightly, which adds to the error of any difference between the runs, and can by itself fail a check.", "The field's first k-mesh was too coarse, so HSE06's response is from a finer one.", "Where the gap without exact exchange is narrow or closed, as it is here, HSE06's electronic permittivity can be far off.", "The remaining notes are on the crystal's structure and ground state.", "Calculated moments can open a gap as narrow as this crystal's in one that is really a metal, as r²SCAN's do in TaSe₂, though a real gap may also be wider."]}, "run_times": {"this_property": ["HSE06 single point (5 atoms, 192 k-points, spin-polarised): 9 s on 16 vCPUs (AMD EPYC).", "HSE06 DFPT permittivity and Born charges with their ground state (5 atoms, 192 k-points, spin-polarised): 13 min on 16 vCPUs (Intel Xeon).", "PBEsol+U single point, 5 runs (5 atoms, spin-polarised): from 5 s (128 k-points, light settings) to 21 s (1,944 k-points) on 4 vCPUs (Intel Xeon), summing to 44 s.", "PBEsol+U search for the lowest filling of the orbitals, 2 runs (5 atoms, 75 k-points, spin-polarised, light settings): 4 to 17 s each on 4 vCPUs (Intel Xeon).", "PBEsol+U single point with band energies, 3 runs (5 atoms, 1,944 k-points, spin-polarised): from 20 s (bands at 677 k-points) to 20 s (bands at 1,227 k-points) on 16 vCPUs (Intel Xeon), summing to 60 s.", "PBEsol+U single point with band energies (5 atoms, 1,944 k-points, bands at 14 k-points, spin-polarised): 25 s on 4 vCPUs (Intel Xeon).", "HSE06 DFPT permittivity and Born charges with their ground state (5 atoms, 675 k-points, further k-points of its own for the field's response, spin-polarised): 3.1 min on 32 vCPUs (Intel Xeon).", "Together these used 5.5 vCPU-hours."]}}